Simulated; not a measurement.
{"kind": "the pinning of a ferroelectric domain wall by a point defect", "material": "Hf₀.₅Zr₀.₅O₂ (ordered, in planes that alternate along c)", "phase": "the polar orthorhombic phase (Pca2₁), with its long axis a, its polar and spacer layers of oxygen stacked along b, and its polar axis c. Its non-polar parent is taken as the cubic fluorite", "condition": "on its own relaxed lattice", "wall": "180° wall on (110), with the tetragonal pattern reversed and the polar layers in register", "domains": "B is A under the operation (a,b,−c) about a cation's site of the cubic fluorite. The tetragonal pattern is the oxygen columns' alternating shift along a.", "route": "As the wall moves, the threefold oxygens pass through the cations' plane, into the next tetrahedron along c.", "defect": "Si in place of Hf, neutral", "site": "at (0.5, 0.5, 0) of the non-polar parent's cell", "method": "Plane-wave PAW DFT at 0 K, with no applied field and no zero-point energy, in our DFT code, whose builds are named with the runs below. The main method is r²SCAN+rVV10, on whose forces the structures were relaxed. The periodic cell has 216 sites and two walls, and is 33 Å long. Its vectors are held at the clean cell's, midway through a step. The defect repeats every 8.9 Å along the wall, one to 74 Å², and every energy is for that area. One wall was put at 4 places, 3.6 Å apart. At each, the defect began on its own site, wherever the switching had carried that, and its diffusion wasn't searched. Deep in a domain the defect lies 10.0 Å or more from either wall. Each time DFT relaxed it, the learned potential PET-MAD then relaxed 11 shaken copies, and DFT tried the lowest other forms that it found, and those from the wall's other places, if any. PET-MAD also relaxed up to 10 starts each time with one nearby oxygen moved by about 1 Å. DFT tried up to three low forms from those, and any like forms from the other places, short of a hop, which lowered none of the structures. A wall's stated distance leaves out any slide or lean of under a fifth of a step. At its lowest place, the host's moves and any empty site count from a clean cell whose wall lies only about there, which can shift them by 0.1 Å or more. A climbing elastic band joins each place to the next. It began on the clean wall's path, and on another too where PET-MAD found a lower one from other orders of the moving rows. Those bands passed a lower form, which was relaxed as a further place, without shaken copies. Its band was split there, and the parts were relaxed again. The values in r²SCAN, PBEsol, LDA and HSE06 are single points on the main method's structures, stretched to each one's own lattice, which tend to agree better than separate relaxations would. Our DFT code's energies are on a shifted 2×2×1 k-mesh, at a cutoff of 540 eV (510 in HSE06). Its search for lower electronic states was on for each of those points, which were closed shells, without spin.", "numerical_checks": "For 55 cases in AlN, GaN and ZnO, a cell of 1.5 or 2 times the area, with longer columns, changed 54 bindings by 0.012 eV on average (7% of their mean size, and 0.15 eV at most, though some under 0.04 eV rose by half or more), and one by 0.22 eV, or 46% (GaN's N vacancy with a charge of +3, which took another form in the wider cell). But the barrier through the defect, less the clean wall's, fell in 46 of the 47 that have one, on average by about 100% of its mean size, and in nine enough to change its sign. For three defects in PbTiO₃, at 2.25 times the area, those two changes were 27% and 87%. For six at HfO₂'s Pbca wall, at twice the area, they were 7% and 104%, and for a charged vacancy the second changed sign. At another of HfO₂'s (010) walls three bindings fell by 8 to 38%, most for a charged vacancy that had held the wall partway through a step. So barriers, and such bindings, hold only for the cell that is named. Other walls of fluorites, and the niobates, hadn't been compared so. In 16 cases VASP's bindings on the same structures differed by 4% on average. Three times as many shaken copies changed none of 15 defects in AlN, HfO₂ and PbTiO₃ by over 1 meV, but shakes can miss a lower form altogether. Only fluorites can have had such starts, and the method says if they did. ", "series": ["The 180° wall on (110), with the tetragonal pattern reversed and the polar layers in register, moving so that the threefold oxygens pass through the cations' plane, into the next tetrahedron along c, in Hf₀.₅Zr₀.₅O₂ (ordered, in planes that alternate along c), on its own relaxed lattice, with a defect at (0.5, 0.5, 0) of the non-polar parent's cell, in a supercell of 216 sites, changing the defect", "The 180° wall on (110), with the tetragonal pattern reversed and the polar layers in register, moving so that the threefold oxygens pass through the cations' plane, into the next tetrahedron along c, with Si in place of a cation, neutral, at (0.5, 0.5, 0) of the non-polar parent's cell, in a supercell of 216 sites, changing the crystal"], "lab_check": "No measured wall energy, barrier or binding energy was found for HfO₂ or ZrO₂, so these values are unchecked. Of the first twelve 180° walls calculated in Hf₀.₅Zr₀.₅O₂, the main method's lowest is the one that is locally Pbca, which is the one that has been imaged (PMC8814215). That is a weak test, since earlier calculations agree. A preprint's line scans find more La at two of HfO₂'s walls than in the domains (arXiv:2603.15041), and our mark, set beforehand, was that La paired with a vacancy binds by over 0.05 eV at more than half of the walls. It does so at four of the six that were calculated, one of them by only 0.07 eV, and the other two give no binding, since the vacancy hops. That too is weak, as it tests only a sign, and our rule for telling a hop was settled after those runs.", "doubts": ["Some of these results are doubtful; see the notes after them."], "frame": "The wall lies in the xy plane, with the domain A above it and B below, and a step moves it upwards, so that B grows. From the non-polar parent, A's cations are shifted against its anions towards +x, and B's towards −x, and at a 90° wall both towards +z as well. A row is a line of atoms along x.", "meanings": "The binding energy is how far the lowest of the wall's places lies below the defect deep in the domain that it prefers. It's about zero or negative for a defect that repels the wall. The highest climb is the largest rise from any place to a later one as the wall passes, where steps beyond those calculated are taken to have the clean barrier.", "binding_energy_eV": {"r²SCAN+rVV10": 0.333, "r²SCAN": 0.379, "PBEsol": 0.28, "LDA": 0.266, "HSE06": 0.404}, "energy_deep_in_B_less_that_deep_in_A_eV": {"r²SCAN+rVV10": 0.0, "r²SCAN": -0.001, "PBEsol": 0.0, "LDA": 0.0, "HSE06": -0.001}, "clean_wall's_barrier_eV": {"r²SCAN+rVV10": 0.245, "r²SCAN": 0.262, "PBEsol": 0.256, "LDA": 0.257, "HSE06": 0.283}, "barrier_of_the_step_through_the_defect_upwards_and_downwards_eV": {"r²SCAN+rVV10": [0.32, 0.574], "r²SCAN": [0.424, 0.662], "PBEsol": [0.269, 0.604], "LDA": [0.211, 0.562], "HSE06": [0.458, 0.768]}, "highest_climb_to_pass_the_defect_upwards_and_downwards_eV": {"r²SCAN+rVV10": [0.62, 0.953], "r²SCAN": [0.681, 1.06], "PBEsol": [0.604, 0.885], "LDA": [0.564, 0.83], "HSE06": [0.74, 1.145]}, "agreement": "The methods agree on the sign of the defect's binding energy to the wall, and span 34% of the largest value. The methods agree on the sign of the barrier of the step through the defect, as the mean of its two directions, less the clean wall's, and span 61% of the largest value. The methods agree on the sign of the highest climb to pass the defect, in the harder direction, less the clean wall's barrier, and span 33% of the largest value.", "as_the_wall_passes": {"states": ["defect deep in A", "wall 6.4 Å below the defect", "top of band 1", "wall 2.8 Å below the defect", "top of band 2", "wall 0.9 Å above the defect", "top of band 3", "wall 1.9 Å above the defect", "top of band 4", "wall 4.5 Å above the defect", "defect deep in B"], "energies_eV": {"r²SCAN+rVV10": [0.0, 0.07, 0.62, 0.264, 0.584, 0.011, 0.44, -0.333, 0.168, -0.138, 0.0], "r²SCAN": [0.0, 0.077, 0.681, 0.216, 0.64, -0.023, 0.443, -0.379, 0.158, -0.157, -0.001], "PBEsol": [0.0, 0.067, 0.604, 0.298, 0.567, -0.036, 0.335, -0.281, 0.106, -0.132, 0.0], "LDA": [0.0, 0.059, 0.564, 0.319, 0.531, -0.031, 0.315, -0.266, 0.114, -0.114, 0.0], "HSE06": [0.0, 0.077, 0.74, 0.229, 0.687, -0.081, 0.413, -0.404, 0.151, -0.164, -0.001]}}, "in_r²SCAN+rVV10": {"clean_wall_energy_mJ_per_m2": 163, "single_domain": {"lattice_Å": {"a": 5.251, "b": 5.039, "c": 5.063}, "change_of_polarisation_as_the_wall_passes_by_Berry_phases_µC_per_cm2": 134.4}, "deep_in_A": {"Si in place of Hf": {"distances_to_the_nearest_counter_ions_Å": [1.68, 1.72, 1.78, 1.79, 1.96, 2.84, 3.03, 3.07], "Bader_charge": 3.27}, "furthest_move_of_a_host_atom": "O, by 0.39 Å"}, "deep_in_B": {"Si in place of Hf": {"distances_to_the_nearest_counter_ions_Å": [1.68, 1.72, 1.78, 1.79, 1.96, 2.84, 3.03, 3.07], "Bader_charge": 3.27}, "furthest_move_of_a_host_atom": "O, by 0.40 Å"}, "at_the_lowest_of_the_wall's_places": {"Si in place of Hf": {"distances_to_the_nearest_counter_ions_Å": [1.68, 1.7, 1.71, 1.72, 2.4, 2.68, 3.11, 3.16], "Bader_charge": 3.28}, "furthest_move_of_a_host_atom": "O, by 0.75 Å"}}, "from_the_last_filled_level_to_the_first_empty_one_on_the_k-mesh_deep_in_A_deep_in_B_and_at_the_lowest_place_eV": {"r²SCAN+rVV10": [4.45, 4.44, 4.26], "HSE06": [5.57, 5.56, 5.38], "with_the_walls_and_no_defect": {"r²SCAN+rVV10": 4.6, "HSE06": 5.71}}, "structure_in_r²SCAN+rVV10": {"about": "The atoms within 3.9 Å of the defect at the lowest of the wall's places, in Å from it.", "atoms": ["Si 0.000 0.000 0.000", "O -0.619 -1.507 0.393", "O 0.562 0.439 1.546", "O -1.124 1.277 -0.208", "O 0.961 -0.245 -1.400", "O 1.386 1.933 -0.301", "O -1.468 -0.480 -2.186", "O 2.992 -0.231 0.815", "O -3.054 -0.296 0.764", "O 1.883 -2.626 -0.284", "Zr 2.628 1.701 1.399", "Zr 2.461 1.373 -1.962", "Hf 0.098 3.449 0.016", "Zr -2.704 1.650 1.441", "Zr -2.549 1.309 -2.044", "Hf 0.017 0.037 3.533", "Zr -2.556 -2.049 1.522", "O -0.739 1.681 -3.136", "Hf -0.086 -0.293 -3.635", "Hf 0.046 -3.678 -0.036", "O -0.658 -3.157 -1.837", "Zr 2.700 -2.098 1.553", "O 1.297 -1.687 3.153", "O -1.921 0.955 3.166", "O -1.257 3.285 1.639", "O -1.237 -1.649 3.291"]}, "notes_on_the_results": {"doubts": ["The clean barrier in this cell is 20% above that of the same wall in its narrowest cell, for equal areas.", "Band 4 has a well on its way. Between its images the highest climbs, upwards and downwards, are 0.50 and 0.51 eV in r²SCAN+rVV10, while the other values count only its top and its ends."]}, "run_times": ["r²SCAN+rVV10 relaxation of the unit cell in our DFT code, with starts or steps proposed by the learned potential PET-MAD, and its Berry phases (12 atoms): 55 s on 8 vCPUs (AMD EPYC).", "r²SCAN+rVV10 relaxations and elastic bands of a clean wall in our DFT code, with starts or steps proposed by the learned potential PET-MAD and a rough term for long-range fields (108 atoms): 1,569 s on 16 vCPUs (AMD EPYC).", "r²SCAN+rVV10 single points in our DFT code, with a search for lower electronic states, 3 runs (108 to 216 atoms): 423 to 4,497 s each on 16 vCPUs (AMD EPYC, Intel Xeon).", "r²SCAN+rVV10 relaxations and elastic bands of the clean wall in the defect's cell, in our DFT code, with starts or steps proposed by the learned potential PET-MAD (216 atoms): 3,221 s on 32 vCPUs (AMD EPYC).", "r²SCAN+rVV10 relaxations of the defect with the wall at one place, in our DFT code, with starts or steps proposed by the learned potential PET-MAD, 7 runs (216 atoms): 262 to 902 s each on 16 vCPUs (AMD EPYC, Intel Xeon).", "r²SCAN+rVV10 relaxations in our DFT code, where the defect's forms at the wall's places differed, from each other's, 2 runs (216 atoms): 1,201 to 3,135 s each on 16 vCPUs (Intel Xeon).", "a search by the learned potential PET-MAD for forms of the defect with one anion moved far, and r²SCAN+rVV10 relaxations in our DFT code of any low ones, 6 runs: 119 to 153 s each on 16 vCPUs (AMD EPYC, Intel Xeon).", "r²SCAN+rVV10 elastic bands of one step of the wall, in our DFT code, with starts or steps proposed by the learned potential PET-MAD, 3 runs (216 atoms): 4,533 to 8,084 s each on 16 vCPUs (AMD EPYC, Intel Xeon).", "r²SCAN+rVV10 elastic band in our DFT code, repeated with more images, with starts or steps proposed by the learned potential PET-MAD, 2 runs (216 atoms): 1,875 to 2,693 s each on 16 vCPUs (AMD EPYC).", "r²SCAN relaxation of the unit cell in our DFT code, with starts or steps proposed by the learned potential PET-MAD, and its Berry phases (12 atoms): 61 s on 8 vCPUs (AMD EPYC).", "r²SCAN single points in our DFT code, with a search for lower electronic states, 2 runs (216 atoms): 948 to 2,408 s each on 16 vCPUs (AMD EPYC).", "PBEsol relaxation of the unit cell in our DFT code, with starts or steps proposed by the learned potential PET-MAD, and its Berry phases (12 atoms): 62 s on 8 vCPUs (AMD EPYC).", "PBEsol single points in our DFT code, with a search for lower electronic states, 2 runs (216 atoms): 627 to 1,137 s each on 16 vCPUs (AMD EPYC, Intel Xeon).", "LDA relaxation of the unit cell in our DFT code, with starts or steps proposed by the learned potential PET-MAD, and its Berry phases (12 atoms): 55 s on 8 vCPUs (AMD EPYC).", "LDA single points in our DFT code, with a search for lower electronic states, 2 runs (216 atoms): 319 to 1,739 s each on 16 vCPUs (Intel Xeon).", "HSE06 relaxation of the unit cell in our DFT code, with starts or steps proposed by the learned potential PET-MAD (12 atoms): 60 s on 8 vCPUs (AMD EPYC).", "HSE06 single points in our DFT code, with a search for lower electronic states, 2 runs (216 atoms): 140 to 315 s each on one H100."]}